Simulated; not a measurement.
{"formula": "NiHf2S4", "space_group": "Cm", "property": "relaxed structure and formation energy", "method": {"name": "r²SCAN", "program": "dft", "known_error": "On compounds other than oxides and halides in our tests, it missed measured formation enthalpies by 0.06 eV per atom and volumes by 1.6% on average. Its competing phases and elements may have used any of our builds. Put on one zero, their energies agreed within 0.13 meV per atom in nine of ten, but about one magnetic run in fifty ended in another state."}, "notes": ["A learned potential took the relaxation's first steps, and DFT finished it. No distortion of lower symmetry was looked for, except any that an order of spins or orbitals brings, so the crystal may be unstable against one.", "The values with spin–orbit coupling rest on a further run, with no atom moved. All the others leave it out.", "The hull is built from a list of measured and predicted phases of these elements, in the same method. Most of those were relaxed by a learned potential and then loosely by DFT, which in a few left the potential's cell as it was.", "In our tests the cohesive energies of 22 transition metals missed by 0.4 eV per atom on average, and a compound carries its elements' errors in proportion.", "A label such as Hf1 counts that element's sites, in the structure's order."], "caution": "Some of these results are doubtful; see the notes after them.", "values": {"formation_energy_eV_per_atom": -1.533, "energy_above_hull_meV_per_atom": 13, "cohesive_energy_eV_per_atom": 5.7, "band_gap_eV": 0.29, "gap_is_direct": true, "least_direct_gap_eV": 0.29, "density_g_per_cm3": 6.8, "volume_Å3_per_atom": 18.97, "magnetic_order": "none", "formation_energy_with_spin_orbit_eV_per_atom": -1.53, "band_gap_with_spin_orbit_eV": 0.28, "least_direct_gap_with_spin_orbit_eV": 0.28, "dimensions_of_bonding": 3, "is_polar": true, "nearest_neighbours_Å": {"Ni–S": 2.18, "Hf–S": 2.51}, "neighbours": {"Ni": "4 S (2 at 2.18, 1 at 2.22 and 1 at 2.30 Å) and 3 Hf at 2.89 Å [NiS₄ tetrahedron, angles 105 to 114°]", "Hf1": "6 S at 2.51 to 2.57 Å and 1 Ni at 2.89 Å [HfS₆ octahedron]", "Hf2": "6 S at 2.54 to 2.62 Å and 2 Ni at 2.89 Å [HfS₆ octahedron]", "S1 and S4": "1 Ni at 2.22 to 2.30 Å and 3 Hf at 2.55 to 2.62 Å", "S2": "3 Hf (1 at 2.51 and 2 at 2.57 Å)", "S3": "2 Ni at 2.18 Å (114° apart) and 3 Hf (1 at 2.54 and 2 at 2.57 Å)"}, "shortest_distances_of_other_pairs_Å": {"Hf–Hf": 3.55, "Ni–Ni": 3.66}, "lowest_mixture_of_other_formulas": [{"formula": "HfS2", "space_group": "P-3m1", "share_of_atoms": 0.857, "formation_energy_eV_per_atom": -1.804, "structure_is_from": "the Materials Project"}, {"formula": "Ni", "share_of_atoms": 0.143}], "energy_above_that_mixture_meV_per_atom": 13}, "structure": {"cell": {"a": 13.202, "b": 3.657, "c": 6.251, "beta": 118.33}, "sites": [["Ni", "2a", 0, 0, 0], ["Hf", "2a", 0.1776, 0, 0.5025], ["Hf", "2a", 0.6718, 0, 0.0093], ["S", "2a", 0.0508, 0, 0.7089], ["S", "2a", 0.3012, 0, 0.2972], ["S", "2a", 0.5464, 0, 0.2173], ["S", "2a", 0.8017, 0, 0.798]], "relaxed_in": "r²SCAN", "before_relaxation": {"source": "a guess, made by putting other elements into another crystal's structure, and relaxing or resizing it with learned potentials", "space_group": "Cm", "cell": {"a": 13.198, "b": 3.646, "c": 6.239, "beta": 118.15}, "sites": [["Ni", "2a", 0, 0, 0], ["Hf", "2a", 0.178, 0, 0.502], ["Hf", "2a", 0.6731, 0, 0.0101], ["S", "2a", 0.0524, 0, 0.7102], ["S", "2a", 0.3017, 0, 0.2968], ["S", "2a", 0.5472, 0, 0.2175], ["S", "2a", 0.8022, 0, 0.7968]]}}, "notes_on_the_results": {"notes": ["With a gap as narrow as this crystal's, r²SCAN can put the wrong valley lowest, as it does in Ge.", "Through its 4 S, Ni shares edges with 3 Hf, and corners with 2 Ni (Ni–S–Ni 114°) and 6 Hf. Through its 6 S, Hf1 shares edges with 1 Ni and 6 Hf, and corners with 5 Ni. Through its 6 S, Hf2 shares edges with 2 Ni and 6 Hf, and a corner with 1 Ni.", "The formation energy is relative to ferromagnetic fcc Ni, hcp Hf and orthorhombic S₈.", "Learned potentials relaxed some other structures of this formula and put them higher, and DFT didn't calculate them. The nearest is in space group C2/m, and is estimated to lie about 90 meV per atom higher.", "The relaxed crystal is itself among the listed phases, one built by analogy with a form of NiZr₂S₄.", "No lower state came from starting with parallel spins.", "The band gap is direct, at Γ. The conduction bands are as low at the zone-boundary point k = (0.5, 0.5, −0.5), to within 0.01 eV. Here k is in the reciprocal axes of the conventional cell.", "Spin–orbit coupling changes the gap by at most a third, and on average narrows the direct gaps by under a third of the least one, so the bands are taken not to be inverted by it.", "In r²SCAN, a gap as narrow as this crystal's is often half the real one, or less."]}, "run_times": {"relaxation_and_ground_state": ["The learned potential PET-OMat, first guess at the structure, which DFT may not use (7 atoms): 8 s on 4 vCPUs (AMD EPYC).", "r²SCAN single point, 7 runs (7 atoms): from 9 s (96 k-points, light settings) to 21 s (360 k-points) on 4 vCPUs (AMD EPYC), summing to 1.7 min.", "r²SCAN relaxation (7 atoms, 135 k-points, 6 steps): 23 s on 4 vCPUs (AMD EPYC).", "r²SCAN single point with band energies (7 atoms, 200 k-points, bands at 241 k-points): 13 s on 16 vCPUs (AMD EPYC).", "r²SCAN single point with band energies (7 atoms, 200 k-points, bands at 12 k-points): 14 s on 4 vCPUs (AMD EPYC).", "r²SCAN+SOC single point with band energies, 2 runs (7 atoms, 96 k-points): 15 s (bands at 10 k-points) and 16 s (with a search for the band edges over many further k-points) on 16 vCPUs (AMD EPYC).", "Together these used 21 vCPU-minutes."]}}